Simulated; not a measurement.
{"formula": "LiTiCoGe", "space_group": "F-43m", "property": "relaxed structure and formation energy", "method": {"name": "r²SCAN", "program": "dft", "known_error": "On alloys and other crystals with few anions or none in our tests, it missed measured formation enthalpies by 0.05 eV per atom and volumes by 1.5% on average. Its competing phases and elements may have used any of our builds. Put on one zero, their energies agreed within 0.13 meV per atom in nine of ten, but about one magnetic run in fifty ended in another state."}, "notes": ["A learned potential took the relaxation's first steps, and DFT finished it. No distortion of lower symmetry was looked for, except any that an order of spins or orbitals brings, so the crystal may be unstable against one.", "The hull is built from a list of measured and predicted phases of these elements, in the same method. Most of those were relaxed by a learned potential and then loosely by DFT, which in a few left the potential's cell as it was.", "In our tests the cohesive energies of 22 transition metals missed by 0.4 eV per atom on average, and a compound carries its elements' errors in proportion.", "Our list of phases has no other structure of this formula, so none was compared.", "r²SCAN puts the magnetic metals Cr, Fe and Co too low in energy beside many of their compounds, so one that has been made can seem unstable, most of all where that element is among its competing phases. In our tests, the formation energies of CoSb, Co₂P, Zr₂Co, HfCo₂, FeGe, FeSi and Cr₃Si lay about 0.1 to 0.2 eV per atom above measured ones, but those of Pt's alloys with Cr or Fe (CrPt₃, FePt, FePt₃ and Fe₃Pt) lay about as far below.", "In an intermetallic compound, boride, carbide or silicide of a transition metal, the gap in r²SCAN can be too wide as well as too narrow."], "structure": {"cell": {"a": 5.785}, "sites": [["Li", "4a", 0, 0, 0], ["Ti", "4c", 0.25, 0.25, 0.25], ["Co", "4b", 0.5, 0.5, 0.5], ["Ge", "4d", 0.75, 0.75, 0.75]], "relaxed_in": "r²SCAN", "before_relaxation": {"source": "a calculated one from the Open Quantum Materials Database", "space_group": "F-43m", "cell": {"a": 5.821}, "sites": [["Li", "4a", 0, 0, 0], ["Ti", "4c", 0.25, 0.25, 0.25], ["Co", "4b", 0.5, 0.5, 0.5], ["Ge", "4d", 0.75, 0.75, 0.75]]}}, "values": {"formation_energy_eV_per_atom": -0.505, "energy_above_hull_meV_per_atom": 0, "cohesive_energy_eV_per_atom": 4.22, "band_gap_eV": 1.41, "gap_is_direct": false, "least_direct_gap_eV": 1.83, "density_g_per_cm3": 6.39, "volume_Å3_per_atom": 12.1, "magnetic_order": "none", "dimensions_of_bonding": 3, "is_polar": false, "nearest_neighbours_Å": {"Li–Ge": 2.51, "Ti–Co": 2.51}, "neighbours": {"Li": "4 Ge at 2.51 Å, 4 Ti at 2.51 Å and 6 Co at 2.89 Å", "Ti": "4 Co at 2.51 Å, 4 Li at 2.51 Å and 6 Ge at 2.89 Å", "Co": "4 Ti at 2.51 Å, 4 Ge at 2.51 Å and 6 Li at 2.89 Å", "Ge": "4 Li at 2.51 Å, 4 Co at 2.51 Å and 6 Ti at 2.89 Å"}, "lowest_mixture_of_other_formulas": [{"formula": "Co2TiGe", "space_group": "Fm-3m", "share_of_atoms": 0.458, "formation_energy_eV_per_atom": -0.504, "structure_is_from": "the Materials Project"}, {"formula": "Li15Ge4", "space_group": "I-43d", "share_of_atoms": 0.317, "formation_energy_eV_per_atom": -0.357, "structure_is_from": "the Materials Project"}, {"formula": "Ti5Ge3", "space_group": "P6_3/mcm", "share_of_atoms": 0.183, "formation_energy_eV_per_atom": -0.75, "structure_is_from": "the Materials Project"}, {"formula": "TiCo", "space_group": "Pm-3m", "share_of_atoms": 0.042, "formation_energy_eV_per_atom": -0.408, "structure_is_from": "the Materials Project"}], "energy_above_that_mixture_meV_per_atom": -7}, "notes_on_the_results": {"notes": ["The formation energy is relative to bcc Li, ω-Ti (lower in r²SCAN than its usual form), ferromagnetic fcc Co (lower in r²SCAN than its usual form) and diamond Ge.", "The relaxed crystal is itself among the listed phases, one from OQMD.", "No moments survive from a start with parallel spins.", "The band gap is indirect, from L to X. The least direct gap lies at W."]}, "run_times": {"relaxation_and_ground_state": ["The learned potential PET-OMat, first guess at the structure, which DFT may not use (4 atoms): 9 s on 4 vCPUs (AMD EPYC).", "r²SCAN single point, 2 runs (4 atoms): 5 s (9×9×9 k-mesh) and 6 s (6×6×6 k-mesh, spin-polarised) on 4 vCPUs.", "r²SCAN relaxation (4 atoms, 6×6×6 k-mesh, 6 steps): 6 s on 4 vCPUs (AMD EPYC).", "r²SCAN single point with band energies, 2 runs (4 atoms, 6×6×6 k-mesh): 5 s (bands at 47 k-points) and 6 s (bands at 12 k-points) on 4 vCPUs.", "Together these used 2.5 vCPU-minutes."]}}